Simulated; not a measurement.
{"formula": "KAgZnCl5", "space_group": "C2/c", "property": "effective masses", "method": {"name": "r²SCAN+rVV10 without spin–orbit coupling or phonons, as the bare bands' conductivity masses, averaged over each edge's carriers at 300 K", "program": "The DFT code and BoltzTraP2 26.3.1", "known_error": "We have no test on magnets, whose masses depend strongly on the functional."}, "notes": ["A carrier's mass is the harmonic mean over directions.", "The distance to the next band is the least at one k-point, among the states within 0.1 eV of the edge.", "The moments are held in their order, which a real crystal may have lost at 300 K. Another order, even of nearly the same energy, can halve or double a heavy mass.", "Coordinates of k are in the reciprocal axes of the conventional cell.", "The remaining notes are on the crystal's structure and ground state.", "r²SCAN+rVV10 can choose the wrong magnetic order, or give one to a crystal that really has none."], "caution": "Some of these results are doubtful; see the notes after them.", "structure": {"cell": {"a": 8.35, "b": 11.867, "c": 9.012, "beta": 112.25}, "sites": [["K", "4e", 0, 0.3372, 0.25], ["Ag", "4a", 0, 0, 0], ["Zn", "4e", 0, 0.6756, 0.25], ["Cl", "4e", 0, 0.0699, 0.25], ["Cl", "8f", 0.1129, 0.2238, 0.6051], ["Cl", "8f", 0.1863, 0.4436, 0.9394]], "relaxed_in": "r²SCAN+rVV10", "starting_structure": "a calculated one from the Alexandria database"}, "values": {"electron_mass_mₑ": 0.82, "electron_masses_by_direction_mₑ": {"at 10° from the normal to the ab plane": 0.33, "at 10° from a": 2.1, "along b": 8.4}, "electron_density_of_states_mass_mₑ": 1.6, "effective_density_of_conduction_states_at_300_K_per_cm3": 5.1e+19, "conduction_bottom_at": "zone-boundary point k = (0, 0, 0.5)", "distance_to_the_next_conduction_band_of_its_spin_eV": 4.68, "hole_mass_mₑ": 1.4, "hole_masses_by_direction_mₑ": {"at 9° from [10−1]": 0.6, "at 14° from [101]": 3.4, "along b": 7.4}, "hole_density_of_states_mass_mₑ": 3.3, "effective_density_of_valence_states_at_300_K_per_cm3": 1.5e+20, "valence_top_at": "zone-boundary point k = (0.5, 0.5, −0.5)", "distance_to_the_next_valence_band_of_its_spin_eV": 0.18}, "ground_state": {"method": "r²SCAN+rVV10", "program": "dft", "energy_above_hull_meV_per_atom": 32, "magnetic_order": "antiferromagnetic"}, "notes_on_the_results": {"notes": ["The gap of these bands, 0.20 eV, is well under HSE06's, 1.14, so their edges may be other states than the real ones, or have other shapes.", "The remaining notes are on the crystal's structure and ground state.", "In r²SCAN+rVV10, a gap as narrow as this crystal's is often half the real one, or less."]}, "run_times": {"this_property": ["r²SCAN+rVV10 single point with band energies, 5 runs (16 atoms, 100 k-points, spin-polarised): from 42 s (bands at 73 k-points) to 2.0 min (bands at 320 k-points) on 16 vCPUs (Intel Xeon), summing to 6.2 min.", "BoltzTraP2, band interpolation and Boltzmann transport (16 atoms, 8 bands, 598 irreducible k-points): 7 s on 4 vCPUs (AMD EPYC).", "Together these used 99 vCPU-minutes."]}}